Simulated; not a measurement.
{"formula": "RbKAl2Cl8", "space_group": "R-3", "property": "refractive index and optical absorption", "method": {"name": "r²SCAN+rVV10 by independent particles, moved to HSE06's gap, without excitons, local fields, phonons or spin–orbit coupling", "program": "dft", "known_error": "In our tests on 54 crystals with direct gaps over 1.2 eV, it missed the refractive index measured below the gap by 3% on average, while Abbe numbers were about a quarter too high, and absorption near the edge was often only half the measured."}, "notes": ["The onsets rest on HSE06's gap, which is too narrow in such halides, and leave out excitons, which lower a real edge and so take back part of that error. In our tests on five, that gap lay from 1.5 eV under the measured edge of absorption to 0.3 above it.", "The remaining notes are on the crystal's structure and ground state.", "The gap of a halide in r²SCAN+rVV10 is typically 25 to 35% too narrow, by our tests."], "values": {"refractive_index_at_long_wavelengths": 1.6, "electronic_permittivity": 2.57, "refractive_index_at_589_nm": 1.62, "birefringence_at_long_wavelengths": 0.002, "birefringence_at_589_nm": 0.002, "abbe_number": 53, "onset_of_direct_absorption_at_1_per_μm_eV": 7.14, "onset_above_band_gap_eV": 0.21, "onset_of_direct_absorption_at_10_per_μm_eV": 7.85, "direct_absorption_at_589_nm_per_μm": 0, "efficiency_of_an_ideal_solar_cell_0.5_μm_thick_by_direct_absorption_percent": 0.0}, "structure": {"cell": {"a": 6.62, "c": 27.223}, "sites": [["Rb", "3a", 0, 0, 0], ["K", "3b", 0, 0, 0.5], ["Al", "6c", 0, 0, 0.2575], ["Cl", "6c", 0, 0, 0.3361], ["Cl", "18f", 0.0021, 0.395, 0.4353]], "relaxed_in": "r²SCAN+rVV10", "starting_structure": "a calculated one from the Alexandria database"}, "ground_state": {"method": "r²SCAN+rVV10", "program": "dft", "energy_above_hull_meV_per_atom": 7, "magnetic_order": "none"}, "notes_on_the_results": {"notes": ["Every transition is moved up by 0.76 eV, which makes the least direct gap 6.93 eV, as in HSE06. That is also its band gap.", "The transition across r²SCAN+rVV10's least direct gap, at Γ, is weak: its Kane energy 2|p|²/m is 0.87 eV, as a mean over polarisations (1.3 across c and 0.00 along c). That is summed over the 2 transitions within about 0.03 eV of the lowest. The first transition at that point whose mean Kane energy is 1 eV or more lies 0.20 eV higher.", "The polarisations' onsets lie close together: their spread, from where one reaches 1 per μm to where all do, is 0.05 eV.", "Up to 14 eV, the mean ε₂, smoothed by 0.1 eV, has peaks of 3.8 at 9.3 eV and 5.0 at 10.6 eV."]}, "run_times": {"this_property": ["HSE06 single point with band energies (12 atoms, 25 k-points, bands at 3 k-points): 18 s on 16 vCPUs (Intel Xeon).", "r²SCAN+rVV10 single point with independent-particle optics (12 atoms, 49 k-points, 107 bands, k·p interpolation between the k-points): 66 s on 4 vCPUs (Intel Xeon).", "r²SCAN+rVV10 single point with independent-particle optics (12 atoms, 49 k-points, 1 k-point for the optics, 39 empty bands): 46 s on 4 vCPUs (Intel Xeon).", "Together these used 12 vCPU-minutes."]}}